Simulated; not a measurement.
{"material": "amorphous Si₆₂H₃₈ at 1.868 g/cm³", "family": "covalent amorphous films", "design": {"base": "Si", "second": "H", "second_percent": 38, "third": null, "third_percent": 0, "fourth": null, "fourth_percent": 0, "packing": 88}, "nominal_atomic_percent": {"H": 38.0, "Si": 62.0}, "method": "One cell of this glass, which learned potentials quenched from the melt and DFT then relaxed. One cell's values scatter about the glass's. Springs hindered gas molecules from forming while it was hot, and where there is Si they also hinder any O from bonding to C or H. The density is an input. So fast a quench leaves far more dangling bonds than a real film has, and the composition may really crystallise or unmix. VASP then calculated the cells in r²SCAN+rVV10 at one k-point, without spin. A cell counts as relaxed if no force is over 0.15 eV/Å. A learned potential proposes how the ions follow a strain or a field, and directions in which it slides are pinned. That can leave one cell's modulus a fifth too high. The moduli are Voigt's averages, an upper bound. Neighbours are counted within 0.4 Å of the sum of their covalent radii but not across four-membered rings, and their means are over the atoms other than hydrogen. The mean bond length averages each kind of bond's median, and leaves out bonds to hydrogen. The formation energy is from the elements' crystals and molecules, whose runs had their own cutoff and k-meshes, with no correction. The electrons' responses are plain r²SCAN's. The spectrum is of independent electrons on a finer mesh, with the empty bands raised by HSE06's shift. The index is at 633 nm, from ε∞ in a finite field, with that spectrum's dispersion. A defect's absorption can pull a cell's index below √ε∞.", "check_against_measurements": {"summary": "Against measurements on deposited films, at their measured densities, this method's mean error, and its root-mean-square error in a change, were: Young's modulus 15% high and 31% (9 cases, and 4 with no value); index 31% high and 76% (10 cases, and 7 with no value); dielectric constant κ 4% low and 23% (13 cases, and 1 with no value). Over amorphous materials of all sorts, they were 1% high and 2% for 50 bond lengths, and 1% high and 13% for 53 coordination numbers. The index did no better than predicting no change. No formation energy or thermal conductivity was compared.", "properties": {"Young's modulus": {"bar": "missed, with an error in a change of 31%, against a bar of 22% and 143% for predicting no change", "least_change_taken_as_resolved": "37%"}, "dielectric constant κ": {"bar": "missed, with an error in a change of 23%, against a bar of 15% and 40% for predicting no change", "least_change_taken_as_resolved": "27%"}, "mean bond length": {"bar": "missed, with an error in a change of 2.7% among films, against a bar of 2% and 22% for predicting no change", "least_change_taken_as_resolved": "4%"}, "mean coordination number": {"bar": "missed, with an error in a change of 13% (15% among films), against a bar of 10% and 69% for predicting no change", "least_change_taken_as_resolved": "17%"}}, "failed": {"refractive index": "an error in a change of 76%, against a bar of 3.5% and 18% for predicting no change"}}, "atoms_in_the_cell": {"H": 52, "Si": 85}, "density_g_per_cm3": 1.868, "youngs_modulus_gpa": 57.872, "mean_coordination": 3.976, "mean_bond_length_angstrom": 2.343, "formation_energy_ev_per_atom": 0.172, "pressure_gpa": 0.538, "static_dielectric_constant": 9.423, "refractive_index": 3.243, "bulk_modulus_gpa": 40.053, "shear_modulus_gpa": 22.98, "electronic_dielectric_constant": 8.179, "hse06_gap_between_levels_at_gamma_ev": 1.421, "failures": [], "structure_from_the_learned_potential": {"cubic_cell_side_angstrom": 12.944, "positions_angstrom": {"H": [[0.359, 0.886, 3.075], [12.862, 9.067, 1.278], [1.573, 9.816, 9.803], [7.258, 2.769, 11.624], [3.406, 6.405, 12.748], [1.213, 10.826, 12.004], [9.569, 3.078, 1.586], [8.71, 12.394, 1.072], [3.132, 3.418, 6.679], [0.604, 11.249, 5.184], [3.328, 4.147, 0.711], [8.116, 6.801, 2.101], [11.167, 5.477, 3.972], [11.887, 2.891, 3.893], [4.079, 7.414, 10.24], [5.765, 11.389, 1.651], [8.296, 11.115, 4.633], [3.797, 9.951, 6.444], [2.375, 6.209, 1.998], [0.657, 6.208, 6.862], [1.501, 0.04, 6.565], [10.554, 5.295, 1.094], [11.82, 12.285, 2.895], [4.208, 3.082, 10.423], [1.504, 9.73, 1.612], [12.896, 3.814, 0.33], [6.167, 7.748, 8.302], [5.056, 9.014, 12.617], [5.06, 1.62, 12.219], [2.818, 8.744, 11.789], [0.386, 4.715, 3.888], [0.19, 8.197, 7.591], [3.043, 1.703, 12.089], [7.367, 1.02, 12.771], [12.485, 12.918, 7.849], [1.728, 5.184, 12.539], [2.169, 9.681, 7.535], [2.321, 8.134, 5.798], [2.508, 0.271, 0.427], [2.456, 3.094, 2.095], [3.499, 1.19, 6.516], [12.445, 7.455, 2.807], [12.937, 7.153, 12.314], [12.619, 7.038, 5.11], [1.067, 7.713, 10.289], [10.084, 1.666, 0.171], [12.06, 1.125, 5.517], [3.786, 7.41, 6.947], [2.299, 5.831, 10.22], [6.011, 7.823, 10.844], [6.432, 2.169, 6.545], [0.125, 1.16, 0.888]], "Si": [[11.165, 9.672, 4.584], [8.919, 8.008, 9.822], [11.031, 10.224, 6.839], [8.982, 11.232, 7.535], [7.481, 9.774, 2.099], [6.125, 4.666, 4.719], [2.911, 12.605, 1.716], [2.858, 10.323, 1.548], [10.956, 11.08, 2.725], [9.499, 2.518, 7.855], [11.505, 3.638, 7.219], [10.549, 4.089, 11.002], [7.106, 4.112, 10.997], [10.127, 8.282, 0.252], [1.764, 2.039, 11.424], [8.071, 9.466, 12.791], [11.652, 8.134, 7.777], [0.545, 3.599, 8.387], [5.615, 12.18, 5.736], [8.84, 6.239, 8.32], [5.675, 5.027, 6.939], [2.207, 8.175, 4.319], [8.135, 11.308, 11.33], [5.972, 0.702, 3.989], [12.49, 11.461, 8.163], [6.17, 12.521, 11.014], [6.023, 5.38, 1.189], [5.685, 10.585, 9.223], [8.923, 0.389, 8.639], [3.641, 6.005, 7.422], [11.508, 11.053, 10.233], [0.851, 4.081, 12.112], [11.146, 8.649, 10.03], [7.486, 10.79, 5.846], [1.749, 12.191, 5.337], [6.632, 0.909, 9.091], [8.421, 4.223, 4.474], [8.448, 2.89, 2.54], [12.774, 11.377, 12.146], [5.226, 12.767, 1.938], [12.835, 8.097, 4.089], [2.956, 6.203, 3.377], [2.742, 2.737, 3.52], [11.745, 9.92, 0.813], [8.991, 8.005, 2.268], [5.925, 8.59, 3.52], [12.908, 0.808, 12.395], [5.911, 2.795, 7.806], [1.766, 0.633, 3.483], [7.34, 7.703, 11.499], [6.295, 3.18, 1.747], [8.265, 0.857, 3.729], [10.783, 1.706, 11.805], [5.085, 2.82, 3.718], [10.024, 5.811, 12.74], [5.348, 6.316, 3.21], [2.005, 1.774, 9.102], [9.445, 8.064, 4.501], [3.669, 6.092, 9.715], [3.007, 12.451, 9.076], [7.702, 5.714, 12.589], [6.904, 6.968, 7.264], [4.195, 11.355, 10.851], [10.063, 5.882, 4.885], [12.756, 7.147, 10.835], [8.78, 4.171, 9.406], [3.73, 10.97, 5.364], [7.312, 8.487, 5.454], [9.094, 2.238, 5.517], [5.14, 12.472, 7.974], [9.865, 12.733, 10.677], [1.603, 5.054, 6.816], [6.021, 1.349, 0.369], [4.812, 4.39, 10.786], [10.79, 5.967, 7.088], [7.994, 10.093, 9.317], [3.821, 9.615, 3.528], [8.757, 11.811, 2.458], [3.75, 9.691, 12.444], [1.658, 10.615, 8.557], [11.39, 2.423, 5.214], [4.137, 5.12, 12.891], [3.645, 2.296, 7.509], [12.629, 4.826, 10.261], [1.729, 4.555, 4.517]]}}, "structure_relaxed_by_dft": {"cubic_cell_side_angstrom": 12.944, "positions_angstrom": {"H": [[0.337, 0.899, 3.112], [12.87, 9.069, 1.244], [1.565, 9.769, 9.774], [7.274, 2.754, 11.636], [3.381, 6.426, 12.741], [1.256, 10.881, 12.047], [9.538, 3.12, 1.585], [8.693, 12.436, 1.076], [3.175, 3.417, 6.679], [0.636, 11.216, 5.163], [3.342, 4.152, 0.712], [8.107, 6.814, 2.086], [11.161, 5.458, 3.962], [11.907, 2.936, 3.907], [3.978, 7.438, 10.302], [5.696, 11.394, 1.64], [8.301, 11.073, 4.606], [3.834, 9.94, 6.426], [2.401, 6.215, 2.011], [0.663, 6.191, 6.869], [1.502, 0.015, 6.59], [10.562, 5.3, 1.116], [11.856, 12.256, 2.885], [4.127, 3.136, 10.423], [1.488, 9.693, 1.601], [12.804, 3.803, 0.305], [6.185, 7.783, 8.313], [5.057, 9.026, 12.628], [5.009, 1.633, 12.18], [2.802, 8.754, 11.783], [0.403, 4.761, 3.907], [0.232, 8.198, 7.577], [3.027, 1.746, 12.199], [7.271, 0.942, 12.738], [12.49, 12.927, 7.848], [1.674, 5.202, 12.616], [2.155, 9.668, 7.466], [2.284, 8.129, 5.805], [2.432, 0.265, 0.455], [2.417, 3.091, 2.09], [3.548, 1.162, 6.573], [12.439, 7.448, 2.776], [12.928, 7.12, 12.319], [12.628, 7.019, 5.113], [1.112, 7.707, 10.283], [10.043, 1.689, 0.165], [12.108, 1.142, 5.521], [3.813, 7.458, 6.928], [2.293, 5.724, 10.193], [5.993, 7.766, 10.803], [6.487, 2.193, 6.572], [0.116, 1.194, 0.895]], "Si": [[11.166, 9.655, 4.566], [8.922, 8.029, 9.801], [11.033, 10.209, 6.831], [8.986, 11.233, 7.525], [7.487, 9.78, 2.1], [6.119, 4.673, 4.74], [2.855, 12.591, 1.733], [2.833, 10.308, 1.536], [10.958, 11.074, 2.702], [9.53, 2.507, 7.866], [11.533, 3.632, 7.248], [10.543, 4.105, 10.98], [7.096, 4.094, 10.999], [10.105, 8.276, 0.254], [1.78, 2.076, 11.472], [8.048, 9.452, 12.79], [11.692, 8.115, 7.763], [0.587, 3.591, 8.399], [5.618, 12.201, 5.729], [8.853, 6.237, 8.315], [5.671, 5.049, 6.961], [2.194, 8.182, 4.324], [8.203, 11.289, 11.348], [5.965, 0.712, 3.976], [12.503, 11.464, 8.15], [6.22, 12.421, 10.9], [6.033, 5.394, 1.192], [5.591, 10.421, 9.132], [8.973, 0.377, 8.645], [3.652, 6.061, 7.424], [11.551, 11.035, 10.229], [0.814, 4.103, 12.136], [11.161, 8.652, 10.016], [7.486, 10.795, 5.835], [1.768, 12.178, 5.352], [6.677, 0.907, 9.08], [8.416, 4.224, 4.491], [8.422, 2.91, 2.543], [12.796, 11.398, 12.153], [5.173, 12.773, 1.934], [12.83, 8.07, 4.073], [2.969, 6.206, 3.396], [2.731, 2.736, 3.515], [11.739, 9.917, 0.785], [8.986, 8.012, 2.295], [5.919, 8.609, 3.504], [12.899, 0.836, 12.397], [5.951, 2.823, 7.836], [1.746, 0.635, 3.51], [7.325, 7.7, 11.468], [6.266, 3.175, 1.731], [8.27, 0.87, 3.735], [10.764, 1.731, 11.801], [5.073, 2.83, 3.723], [10.03, 5.809, 12.759], [5.358, 6.322, 3.227], [2.072, 1.771, 9.152], [9.442, 8.043, 4.52], [3.656, 6.11, 9.725], [3.034, 12.416, 9.039], [7.703, 5.721, 12.581], [6.911, 6.982, 7.269], [4.217, 11.375, 10.843], [10.071, 5.859, 4.899], [12.783, 7.165, 10.83], [8.751, 4.172, 9.391], [3.751, 10.967, 5.349], [7.296, 8.494, 5.455], [9.115, 2.235, 5.526], [5.207, 12.438, 7.985], [9.909, 12.715, 10.686], [1.636, 5.055, 6.831], [5.945, 1.353, 0.352], [4.804, 4.409, 10.798], [10.814, 5.953, 7.097], [7.97, 10.127, 9.32], [3.805, 9.62, 3.515], [8.757, 11.826, 2.455], [3.747, 9.708, 12.425], [1.669, 10.576, 8.527], [11.424, 2.441, 5.225], [4.135, 5.15, 12.901], [3.695, 2.306, 7.531], [12.635, 4.847, 10.246], [1.744, 4.559, 4.532]]}}, "run_times": ["melt and quenches on learned NEPs in LAMMPS, and an anneal on PET-MAD-S 1.6, 6 runs (136 to 137 atoms): 5,197 to 5,344 s each on 4 vCPUs (AMD EPYC).", "r²SCAN+rVV10 relaxation in VASP, 6 runs (136 to 137 atoms): 430 to 752 s each on 16 vCPUs (AMD EPYC, Intel Xeon).", "r²SCAN response to a field in VASP, with no result, 2 runs: 49 to 116 s each on 16 vCPUs (AMD EPYC).", "r²SCAN+rVV10 elastic constants in VASP, 6 runs (136 to 137 atoms): 609 to 1,675 s each on 16 vCPUs (AMD EPYC).", "HSE06 levels in VASP, 4 runs (136 to 137 atoms): 72 to 143 s each on 16 vCPUs (AMD EPYC, Intel Xeon).", "r²SCAN optical spectrum in VASP, 4 runs (136 to 137 atoms): 355 to 662 s each on 16 vCPUs (AMD EPYC, Intel Xeon).", "r²SCAN response to a field in VASP, 2 runs (136 to 137 atoms): 759 to 1,070 s each on 16 vCPUs (AMD EPYC).", "r²SCAN+rVV10 force constants in VASP, 2 runs (136 to 137 atoms): 711 to 903 s each on 16 vCPUs (AMD EPYC)."]}